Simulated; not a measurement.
{"guest": "P", "face": "CoAl(110)", "about": "P in place of Co, from the face inwards. That bears on whether it gathers at the face of a growing film of CoAl, or is buried in it. The face was cut from the crystal with a = 2.84 Å, with Al and Co outermost. It's the face that NiAl and RhAl have lowest in rev-vdW-DF2, and its surface energy is 5% above that of CoAl's own lowest, (210), at the middle of the film's range of chemical potentials. In r²SCAN+rVV10 a thinner clean slab has a lower magnetic state, which isn't used.", "method": "Plane-wave PAW DFT in VASP 6.6.1, with its usual datasets at 450 eV. rev-vdW-DF2 made the structures, from the proposals of the learned potential PET-MAD. RPBE, BEEF-vdW and r²SCAN+rVV10 are single points on those, with all lengths scaled to each one's own lattice. The face is an ideal one, in a small cell with no other defect, and energies are electronic unless they say otherwise. The slab is Al36Co36, 10.1 Å thick with its lowest 24 atoms held, in a cell of 0.68 nm² by 23.5 Å. Its k-mesh is 3×3 for structures and 4×4 shifted for energies, which are extrapolated from a Gaussian smearing of 0.2 eV, and have a dipole correction. The slab's runs have no spin, and each state was tested for a magnet from one start in rev-vdW-DF2. Against rev-vdW-DF2's, lengths are +1.3% in RPBE, +0.7% in BEEF-vdW, -0.7% in r²SCAN+rVV10. The guest is counted from PH3 less 3/2 H2, in the gas, and the atom that it replaces from ferromagnetic solid Co, which needn't be in equilibrium with this compound.", "search": "One Co atom was replaced in each of 3 of its planes. At each site, PET-MAD relaxed 32 starts up to 1.5 Å off the site, and DFT the lowest one or two that stayed within 2.4 Å of it and left the other atoms on theirs. Any structure in which whole planes of the film had slid was set aside, even if lower, since these values are for the unfaulted film. The guest may be lower between the atoms, on top of the face, or where a neighbour has filled the site, none of which is sought here, and nor is any barrier.", "known_errors": ["Our check against measurements, mostly quoted ones, had only lone atoms in pure metals, with no halogen and only two on a lattice site. It added the interstitials' zero-point energies. For the deepest H's energy against the enthalpy of solution in the bulk, in 14 cases (H), rev-vdW-DF2 was off by a mean 0.11 eV (24% of their mean size), and by 21% in the changes between them, which met our mark. The first figure is 42% in RPBE, 52% in BEEF-vdW and 23% in r²SCAN+rVV10. For the face's state against the deepest, beside the enthalpy of segregation, in 15 cases (C, S, Si and H), rev-vdW-DF2 was off by a mean 0.29 eV (23% of their mean size), and by 56% in the changes between them, which missed our mark. The first figure is 25% in RPBE, 25% in BEEF-vdW and 30% in r²SCAN+rVV10. Those on a lattice site were off by 0.70 eV (50%) and 0.75 eV (79%), against measurements that we had marked beforehand as weak.", "In random samples, the differences between a case's states and tops moved by a mean 0.01 eV (1% of their mean size) and at most 0.10 eV, in 174 cases, with two more k-points each way in rev-vdW-DF2. Lone atoms' formation energies then moved by a mean 0.01 eV (1% of their mean size) and at most 0.14 eV, in 171 cases. The Bader charges' grid wasn't tested.", "Our DFT code, a second code with its own datasets, differed on the energies between states and tops by a mean 0.02 eV (1% of their mean size) and at most 0.14 eV, in 122 cases, and in r²SCAN+rVV10 by a mean 0.02 eV (1% of their mean size) and at most 0.15 eV, in 122 cases. It didn't repeat the formation energies.", "On lattice sites, a larger slab moved those differences in rev-vdW-DF2 by a mean 0.11 eV (13% of their mean size) and at most 0.53 eV, in 18 cases, and the formation energies by a mean 0.09 eV (5% of their mean size) and at most 0.59 eV, in 20 cases.", "Between the atoms, a larger slab moved those differences in rev-vdW-DF2 by a mean 0.08 eV (4% of their mean size) and at most 0.37 eV, in 9 cases, and the formation energies by a mean 0.05 eV (4% of their mean size) and at most 0.20 eV, in 9 cases.", "With three times the starts, on the same potential, 1 of 119 states and 1 of 15 tops were new or over 0.05 eV lower."], "sites": [{"site_under_the_outermost_atoms_Å": 0.2, "the_guest_lies": "beside or over the vacancy, rather than in it", "formation_energy_eV": {"rev-vdW-DF2": -0.39, "RPBE": 0.07, "BEEF-vdW": -0.13, "r²SCAN+rVV10": -0.4, "range": "0.47 eV, 190% of their mean size", "signs": "differ"}, "energy_over_that_at_4.1_Å_eV": {"rev-vdW-DF2": -2.47, "RPBE": -2.38, "BEEF-vdW": -2.38, "r²SCAN+rVV10": -2.88, "range": "0.50 eV, 20% of their mean size", "signs": "agree"}, "in_rev-vdW-DF2": {"move_off_the_site_Å": 2.13, "height_over_the_clean_face's_outermost_atoms_Å": 1.38, "nearest_neighbours_Å": {"Co": [2.13], "Al": [2.46, 2.46]}, "bader_charge_e": -0.96, "largest_move_of_a_film_atom_Å": 0.1, "it_and_its_neighbours_Å": "P 0.00 0.00 1.38; Co -0.49 1.41 -0.14; Al -1.92 -0.69 0.01; Al 1.94 0.67 0.01"}}, {"site_under_the_outermost_atoms_Å": 2.1, "outcome": "No minimum was found with the guest on that site. DFT's starts ended 2 with one of the film's atoms moved by over 1.5 Å."}, {"site_under_the_outermost_atoms_Å": 4.1, "the_guest_lies": "in the site", "formation_energy_eV": {"rev-vdW-DF2": 2.07, "RPBE": 2.45, "BEEF-vdW": 2.25, "r²SCAN+rVV10": 2.48, "range": "0.41 eV, 18% of their mean size", "signs": "agree"}, "in_rev-vdW-DF2": {"move_off_the_site_Å": 0.38, "height_over_the_clean_face's_outermost_atoms_Å": -3.79, "nearest_neighbours_Å": {"Al": [2.4, 2.48, 2.49, 2.49, 2.58, 2.6, 2.66, 2.8], "Co": [2.53, 2.53, 2.58]}, "bader_charge_e": -1.63, "largest_move_of_a_film_atom_Å": 0.32, "it_and_its_neighbours_Å": "P 0.00 0.00 -3.79; Al 0.46 -1.31 -1.84; Al -0.56 1.58 -1.95; Al -1.53 -1.93 -4.13; Al 2.41 -0.52 -4.13; Co -1.85 -0.51 -2.16; Co 1.77 0.76 -2.15; Al 1.36 2.17 -4.12; Co 0.86 -2.42 -4.06; Al -2.44 0.84 -4.12; Al 0.41 -1.16 -6.15; Al -0.52 1.47 -6.11"}}], "run_times": ["rev-vdW-DF2 single points on a crystal at several volumes in VASP, 2 runs (2 atoms): 338 to 432 s each on 16 vCPUs (AMD EPYC).", "RPBE single points on a crystal at several volumes in VASP, 2 runs (2 atoms): 24 to 76 s each on 16 vCPUs (AMD EPYC).", "BEEF-vdW single points on a crystal at several volumes in VASP, 2 runs (2 atoms): 388 to 399 s each on 16 vCPUs (AMD EPYC).", "r²SCAN+rVV10 single points on a crystal at several volumes in VASP, 2 runs (2 atoms): 83 to 214 s each on 16 vCPUs (AMD EPYC).", "a search with the learned potential PET-MAD, 4 runs (72 atoms): 63 to 67 s each on 16 vCPUs (AMD EPYC, Intel Xeon).", "rev-vdW-DF2 relaxation of a slab in VASP, with the learned potential PET-MAD choosing the steps, 6 runs (72 atoms): 583 to 5,524 s each on 16 vCPUs (AMD EPYC, Intel Xeon).", "rev-vdW-DF2 single point on a slab in VASP, with Bader's charges by critic2, 3 runs (72 atoms): 598 to 791 s each on 16 vCPUs (AMD EPYC).", "RPBE, BEEF-vdW and r²SCAN+rVV10 single points on a slab in VASP, 3 runs (72 atoms): 2,679 to 6,360 s each on 16 vCPUs (AMD EPYC, Intel Xeon).", "rev-vdW-DF2 test for spin in VASP, 3 runs (72 atoms): 2,112 to 8,620 s each on 16 vCPUs (Intel Xeon).", "rev-vdW-DF2 relaxation of a molecule, and its single points in four functionals, in VASP, 2 runs (2 to 4 atoms): 132 to 197 s each on 16 vCPUs (AMD EPYC)."]}